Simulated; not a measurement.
{"step": "HCO* → CH* + O*", "face": "γ-TiAl(110)", "about": "Part of a network of reactions for the thermal atomic layer deposition of TiAl on itself. The slab was cut from the crystal at rev-vdW-DF2's lattice (a = 2.808, c = 4.064 Å), and is 8.4 Å thick, with its lowest 57% of atoms held and Al outermost. Its indices are those of the usual four-atom cell, whose a is √2 times that one. In rev-vdW-DF2 it had the lowest surface energy, by only 1 to 3%, of 8 endings of 5 low-index faces that aren't polar, each in its smallest cell, at chemical potentials midway between those of the film's equilibria with its two neighbouring solids. In rev-vdW-DF2's tests of this slab with Cl, CO and an adatom, a finer k-mesh than the energies' moved an energy of adsorption by up to 0.02 eV (1.3%), a wider cell (where the site was the same) by 0.02 eV (1.4%), and more held layers by 0.09 eV (6.0%), where the percentages are of those energies' mean size. The film is taken to be this form of the crystal, though it may grow in another, or be amorphous. The clean slab has no moment in rev-vdW-DF2, but r²SCAN+rVV10 has a magnetic state that is 5 meV an atom lower, which isn't used.", "method": "Plane-wave PAW DFT in our DFT code. rev-vdW-DF2 made the structures and vibrations, from starts that learned potentials proposed, and r²SCAN+rVV10, optB88-vdW and RPBE are single points on those structures. optB88-vdW is close kin to rev-vdW-DF2, so their agreement shows little, and RPBE has no dispersion, so it binds large fragments too weakly. A star marks what is adsorbed. Each fragment is alone in its cell on a clean face, where a film that grows is crowded and rough. Energies are electronic, with no zero-point energy unless they say so. The slab is Al48Ti36, with its lowest 48 atoms held, in a cell of 1.37 nm² by 22.5 Å, with a dipole correction. Its k-mesh is 2×2 shifted for structures and 3×3 for energies, which are extrapolated from a Gaussian smearing of 0.2 eV. Each energy had a search for lower electronic states. rev-vdW-DF2's also tested for a magnet, and the other methods have spin only where it found one. Wavenumbers are with the slab held still, so by the reduced mass the stretch of a bond to one of its atoms is too low, by up to about half where that atom is much the lighter. Reactants and products are each at their lowest found, and apart, from runs that aren't among those timed here. Atoms count as bonded within 1.22 times the sum of their covalent radii plus 0.1 Å, and hollows of different stacking aren't told apart.", "search": "The learned potential PET-MAD began 18 scans and 40 guesses with the bonds half made, and refined the lowest, which it also tried at 24 other places. Another learned potential climbed from 32 copies of the lowest tops. DFT tried 2 of the lowest paths, and a lower one may exist. Moves between sites and conformers are taken to be faster than the step. One calculator jumped between all these structures, which is the likely cause of any warning on its trajectory's energy.", "known_errors": ["Against 15 barriers of small molecules on Ru, Rh, Ir and NiAl, derived from measurements (three are those of functionals that match molecular beams, one of them RPBE), the mean absolute error was 0.41 eV (46% of the mean size) in rev-vdW-DF2, 0.50 (55%) in r²SCAN+rVV10, 0.35 (39%) in optB88-vdW and 0.16 (18%) in RPBE. On average rev-vdW-DF2 put the 7 from the gas 0.56 eV (77%) too low, the 5 splittings on the surface 0.29 eV (31%) too low and the 3 recombinations 0.28 eV (22%) too high. In rev-vdW-DF2, 29 differences between them of over 0.2 eV (0.87 on average) were 58% off, and 86% had the right sign. So rev-vdW-DF2 missed our pass mark (0.2 eV and 25%, with differences under 50% off and 85% right in sign). RPBE met it. Trends between faces are barely tested. No measured case had a halogen, a precursor or a large ligand, or was on Mo or a silicide.", "A random 162 steps were searched again on PET-MAD alone, about three times as hard and from another seed. In rev-vdW-DF2 its top was over 0.1 eV lower (about 14% of a typical barrier) in 24, and that much higher in 11. Only 10 of the lower ones were converged saddles that lead to the products, and those were at most 0.5 eV lower.", "As a test of the program alone, VASP made r²SCAN+rVV10 single points on the same structures for 1099 steps of smaller fragments without spin. Its barriers differed from our DFT code's by a mean 0.004 eV (0.6% of their mean size), and by at most 0.03."], "outcome": "The top is a saddle that was converged on DFT's forces, with a negative curvature along its mode. DFT relaxations from its two sides gave the structures before and after it. Those could stop at 0.05 eV/Å, so either may be a shelf and no true minimum.", "top_above_the_reactants_eV": {"rev-vdW-DF2": 0.26, "r²SCAN+rVV10": 0.27, "optB88-vdW": 0.23, "RPBE": 0.26, "range": "0.04 eV, 16% of their mean size (0.04 eV without RPBE)"}, "reaction_energy_eV": {"rev-vdW-DF2": -2.12, "r²SCAN+rVV10": -2.3, "optB88-vdW": -2.16, "RPBE": -2.04, "range": "0.26 eV, 12% of their mean size (0.18 eV without RPBE)", "signs": "agree"}, "rates": {"about": "By transition-state theory, at kT/h over the highest in free energy of the top and the two sides, with no tunnelling, diffusion or count of equivalent paths. Where two fragments meet, a constant is per site, and is to be multiplied by both coverages. The adsorbate's atoms vibrate harmonically on a rigid slab, with imaginary modes and those under 50 cm⁻¹ raised to that, which understates the entropy of what is loosely bound.", "°C": [200, 300, 400], "forward": {"rev-vdW-DF2_zero_point_change_to_the_top_eV": -0.06, "rev-vdW-DF2_prefactor_over_the_top_at_300_°C_per_s": "9.9e+12", "log10_rate_constant_per_s": {"rev-vdW-DF2": [10.8, 11.2, 11.5], "r²SCAN+rVV10": [10.7, 11.2, 11.5], "optB88-vdW": [11.2, 11.5, 11.8], "RPBE": [10.8, 11.2, 11.6], "range": [0.5, 0.3, 0.3], "range_without_RPBE": [0.5, 0.3, 0.3]}}, "backward": {"rev-vdW-DF2_zero_point_change_to_the_top_eV": 0.01, "rev-vdW-DF2_prefactor_over_the_top_at_300_°C_per_s": "5.5e+12", "log10_rate_constant_per_s": {"rev-vdW-DF2": [-12.7, -8.2, -5.1], "r²SCAN+rVV10": [-14.6, -9.9, -6.5], "optB88-vdW": [-12.8, -8.3, -5.2], "RPBE": [-11.8, -7.5, -4.5], "range": [2.8, 2.4, 2.0], "range_without_RPBE": [1.9, 1.7, 1.4]}}}, "in_rev-vdW-DF2": {"apart": {"HCO*": "C to 1 Al and 1 Ti; O to 1 Al and 2 Ti", "CH*": "C to 2 Al and 2 Ti", "O*": "O to 2 Al and 2 Ti"}, "along_the_path": {"before": {"eV_against_the_top_on_the_structures_mesh": -0.26, "parting_C1–O3_Å": 1.44, "bonded": "C to 1 Al and 1 Ti; O to 1 Al and 2 Ti"}, "top": {"eV_against_the_top_on_the_structures_mesh": 0.0, "parting_C1–O3_Å": 1.79, "bonded": "C to 2 Al and 1 Ti; O to 1 Al and 2 Ti"}, "after": {"eV_against_the_top_on_the_structures_mesh": -1.48, "parting_C1–O3_Å": 2.86, "bonded": "C to 2 Al and 1 Ti; O to 1 Al and 2 Ti"}}, "at_the_top": {"bonds_to_the_slab_Å": {"C1–Al(s)": [1.96, 2.29], "C1–Ti(s)": [2.15], "O3–Al(s)": [1.86], "O3–Ti(s)": [2.01, 2.14]}, "own_bonds_Å": {"C1–H2": 1.1}, "bader_charge_e": -2.42, "bader_charges_e": {"C1": -1.17, "H2": 0.05, "O3": -1.3}, "work_function_eV": {"clean": 4.29, "with_it": 4.15}, "d_band_centre_of_the_bonded_atoms_when_clean_eV": 1.13, "largest_move_of_a_slab_atom_Å": 0.51, "wavenumbers_cm-1": "547i 227 339 404 426 512 693 957 3020", "structure_Å": "C1 0.00 0.00 0.73; H2 0.34 0.28 1.73; O3 1.33 -1.10 0.26; Ti(s) 0.89 0.42 -1.18; Al(s) -1.61 -1.01 0.24; Al(s) -1.19 1.81 -0.02; Ti(s) 0.92 -2.36 -1.25; Al(s) 3.18 -0.96 0.15"}}, "run_times": ["a search for a fragment's poses with the learned potential PET-MAD (87 atoms): 212 s on 16 vCPUs (AMD EPYC).", "a search for a step's saddles with the learned potential PET-MAD (87 atoms): 880 s on 16 vCPUs (AMD EPYC).", "rev-vdW-DF2 search for a saddle and its ends in our DFT code, with the learned potential PET-MAD choosing the steps (87 atoms): 766 s on 16 vCPUs (Intel Xeon).", "rev-vdW-DF2 relaxation of a slab in our DFT code (84 atoms): 24 s on 16 vCPUs (AMD EPYC).", "rev-vdW-DF2 single point on a slab in our DFT code, with a search for lower electronic states, 3 runs (84 to 87 atoms): 16 to 300 s each on 16 vCPUs (AMD EPYC).", "r²SCAN+rVV10 single point on a slab in our DFT code, with a search for lower electronic states, 2 runs (84 to 87 atoms): 80 to 533 s each on 16 vCPUs (AMD EPYC, Intel Xeon).", "optB88-vdW single point on a slab in our DFT code, with a search for lower electronic states, 2 runs (84 to 87 atoms): 35 to 66 s each on 16 vCPUs (AMD EPYC, Intel Xeon).", "RPBE single point on a slab in our DFT code, with a search for lower electronic states, 2 runs (84 to 87 atoms): 23 to 53 s each on 16 vCPUs (AMD EPYC, Intel Xeon).", "searches for saddles and their ends with a learned potential, and not DFT (87 atoms): 7 s on one shared H100.", "rev-vdW-DF2 force constants of an adsorbate by finite differences in our DFT code (87 atoms): 622 s on 16 vCPUs (Intel Xeon)."]}